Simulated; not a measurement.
{"film": "amorphous GeSe", "guest": "Li", "method": "Plane-wave PAW DFT in our DFT code, at Γ, in fixed periodic cells with one added atom of the guest. Many starts were proposed by a learned potential, and r²SCAN found every structure here, with a cutoff of 330 eV, coarse grids and a held total spin. Energies are single points at those structures, with a free spin and the program's search for lower electronic states, in r²SCAN, r²SCAN+rVV10 and PBEsol at 570 eV, and in HSE06 and DD-PBE0 at 510 eV. (The cutoffs are smooth, and the program's warnings quote their upper ends, 10% higher.) Another method may prefer another site, spin or path than r²SCAN's. DD-PBE0 is PBE0 with 1/ε∞ of exact exchange, here 0.11. A full shell with a wide gap was tested for a magnetic state only in r²SCAN. There is no spin–orbit coupling, and no thermal or zero-point term. A cell's highest filled and lowest empty Kohn–Sham levels are given where they lie at the guest, shifted for its images, which can put them outside the gap.", "cells": "The film is modelled by 6 periodic cells, with no surface, which were chosen from 10 for a low energy and a wide gap. First a learned NEP potential quenched them from the melt at a median rate of about 0.5 K/ps under 0.3 GPa, and the learned PET-MAD-S 1.6 annealed those. r²SCAN, in an earlier build of our DFT code, then aged each by keeping whichever of over 100 local disturbances lowered it, and r²SCAN+rVV10 relaxed it to zero stress. This record uses 2 of them.", "check_against_measurements": "We found no measured energy of solution or charge level to check these against. In As₂Se₃, cells with Cu, Ag or Au are stablest at −1 at mid-gap, while tracers of all three drift as about +1 in the real glass. In HSE06, +1 lies under 0.1 eV higher (4% of the gap or less). The guest's Bader charge is nearly the same at both, so the glass holds the two further electrons. Ten ions' bonds in silica, two silicate glasses and As₂Se₃ were a mean of 3.7% from those in X-ray absorption, and mostly too long, which missed our mark of 3%. The measured ions have compensating charges nearby, which these lack, and six are in a glass of another composition.", "known_errors": "Cells scatter by a median 0.14 eV, and in 10 trials another seed's first search moved the stablest energy by a mean of 0.15 eV (each about 6% of a typical one), and at worst by 0.65 eV. In cells four times as large, 9 energies at charge +1 moved by a mean of 0.02 eV (about 1%), 16 at +2 by 0.10 eV (2%), and 10 at higher charges by 0.25 eV (5%), and at worst by 0.53 eV. About a tenth of charged sites have a potential that is centred away from the guest, and can be further off. VASP's r²SCAN, at the same structures, differed from 21 energies of solution by a mean of 0.04 eV (1.5%). A search twice as hard found a site over 0.1 eV lower for 16 of 81 charges, and ended that much higher for 3. Real films have rarer and deeper sites, and other defects, than a few small cells do, and their density may differ.", "film_alone": {"atoms_in_a_cell": {"Ge": 52, "Se": 52}, "density_g_per_cm3": 4.72, "r²SCAN_permittivity_at_Γ_as_a_median_of_three_cells": {"static": 15.19, "optical": 8.98}, "gap_at_Γ_eV": {"r²SCAN": 0.98, "r²SCAN+rVV10": 0.97, "PBEsol": 0.78, "HSE06": 1.33, "DD-PBE0": 1.3}}, "definitions": "An energy of solution is that of moving one atom from its own crystal (bcc Li, relaxed in each semilocal method on a dense mesh), or from the vacuum, to the lowest site found in a cell. Any electrons go to or from the middle of that method's gap. A real contact sets another Fermi level, and each eV higher adds the charge × 1 eV, so a negative energy needn't mean that the metal dissolves. A charge is the whole cell's, and needn't be the guest's oxidation state. Its images are corrected by Kumagai and Oba's scheme. Charges from 0 to +1 were tried. A learned potential relaxed over 100 starts in a cell, in its voids and its bonds, and at each charge r²SCAN relaxed the lowest few and some others. The guest replaces no atom, so a slow reaction with the film could end lower. A charge has values only if r²SCAN leaves no loose electron, hole or spin in the film in at least half of the cells, though the film's own bonds may take up or give a pair of electrons. A level under 0 or over the gap lies in a band. Two of the film's atoms count as bonded up to 0.33 Å over their covalent radii's sum, unless both are Si, Ge, B or P and they share two or more N, O or C neighbours. A bond is listed as broken or made only if their distance also changes by over 0.5 Å, and a metal's contacts with metals, Si or Ge aren't listed.", "stablest_charge_at_mid-gap": {"r²SCAN": "+1", "r²SCAN+rVV10": "+1", "PBEsol": "+1", "HSE06": "+1", "DD-PBE0": "+1"}, "its_mean_energy_of_solution_eV": {"from_its_crystal": {"r²SCAN": -1.75, "r²SCAN+rVV10": -1.81, "PBEsol": -1.72}, "from_the_free_atom": {"r²SCAN": -3.33, "r²SCAN+rVV10": -3.43, "PBEsol": -3.4, "HSE06": -3.26, "DD-PBE0": -3.23}}, "references'_moments_μB": {"the_free_atom": 1.0}, "methods_agree_on": {"the_sign_from_its_crystal": true, "the_sign_from_the_free_atom": true}, "by_charge": {"+1": {"mean_from_its_crystal_eV": {"r²SCAN": -1.75, "r²SCAN+rVV10": -1.81, "PBEsol": -1.72}, "mean_from_the_free_atom_eV": {"r²SCAN": -3.33, "r²SCAN+rVV10": -3.43, "PBEsol": -3.4, "HSE06": -3.26, "DD-PBE0": -3.23}, "r²SCAN_lowest_sites": {"cell 1": {"from_its_crystal_eV": -1.69, "charge_correction_in_that_eV": 0.1, "film's_bonds_changed": "none", "neighbours_Å": "Se 2.61, Se 2.70, Se 2.70, Se 2.70", "guest's_Bader_charge_e": 0.9, "cell's_moment_μB": 0, "atoms_within_3.6_Å_of_the_guest_xyz": "Se 2.38 -0.87 0.63; Se -1.19 0.41 -2.39; Se 0.06 2.37 1.29; Se -1.75 -0.49 2.00; Se -0.06 -3.05 -1.35; Ge -2.21 -2.54 -0.06"}, "cell 2": {"from_its_crystal_eV": -1.82, "charge_correction_in_that_eV": 0.11, "film's_bonds_changed": "none", "neighbours_Å": "Se 2.62, Se 2.66, Se 2.75, Se 2.79, Se 2.93", "guest's_Bader_charge_e": 0.9, "cell's_moment_μB": 0, "atoms_within_3.6_Å_of_the_guest_xyz": "Se 2.42 0.85 -0.56; Se -0.37 -2.59 -0.49; Se -2.56 0.54 0.85; Se -1.25 0.57 -2.42; Se 0.09 -0.79 2.82; Ge 0.21 -2.96 1.79; Ge 3.19 -1.39 -0.90"}}}}, "charges_with_no_value": {"0": "In r²SCAN a hole lies in the film, or in a new bond between its anions, in most or all of the cells."}, "run_times": ["the guest's starting places, by geometry alone, 2 runs: 9 to 10 s each on 4 vCPUs (AMD EPYC 9755).", "relaxations with a learned potential, and not DFT, 8 runs (105 atoms): 2 to 9 s each on one shared H100.", "relaxations at each charge, in r²SCAN at the searches' cutoff, in our DFT code, 2 runs (105 atoms): 52 s each on one H100.", "single points in r²SCAN, then r²SCAN+rVV10, then PBEsol, with the search for lower states, in our DFT code, 4 runs (104 to 105 atoms): 242 to 589 s each on 8 vCPUs (AMD EPYC, AMD EPYC 9755).", "single points in HSE06, then DD-PBE0, with the search for lower states, in our DFT code, 2 runs (104 atoms): 42 to 49 s each on one H200.", "single points in HSE06, then DD-PBE0, with the search for lower states, in our DFT code, 2 runs (105 atoms): 46 to 53 s each on one H100.", "relaxations of the film with the guest taken out, in r²SCAN at the searches' cutoff, in our DFT code, 2 runs (104 atoms): 135 to 139 s each on 4 vCPUs (AMD EPYC 9755).", "the free atom in r²SCAN, in our DFT code (1 atoms): 29 s on 8 vCPUs (AMD EPYC).", "the free atom in r²SCAN+rVV10, in our DFT code (1 atoms): 35 s on 8 vCPUs (AMD EPYC).", "the free atom in PBEsol, in our DFT code (1 atoms): 17 s on 8 vCPUs (AMD EPYC).", "the free atom in HSE06, in our DFT code (1 atoms): 22 s on 8 vCPUs (AMD EPYC).", "the free atom in DD-PBE0, in our DFT code (1 atoms): 22 s on 8 vCPUs (AMD EPYC).", "the guest's own crystal, relaxed in r²SCAN, in our DFT code (1 atoms): 8 s on 8 vCPUs (AMD EPYC).", "the guest's own crystal, relaxed in r²SCAN+rVV10, in our DFT code (1 atoms): 10 s on 8 vCPUs (AMD EPYC).", "the guest's own crystal, relaxed in PBEsol, in our DFT code (1 atoms): 7 s on 8 vCPUs (AMD EPYC)."]}